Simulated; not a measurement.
{"formula": "Na3Zn2RuO6", "space_group": "C2/m", "property": "effective masses", "method": {"name": "r²SCAN without spin–orbit coupling or phonons, as the bare bands' conductivity masses, averaged over each edge's carriers at 300 K", "program": "The DFT code and BoltzTraP2 26.3.1"}, "notes": ["A carrier's mass is the harmonic mean over directions.", "The distance to the next band is the least at one k-point, among the states within 0.1 eV of the edge.", "The masses are averaged over magnetic domains.", "The moments are held in their order, which a real crystal may have lost at 300 K. Another order, even of nearly the same energy, can halve or double a heavy mass.", "Values are capped at 50 mₑ. A heavier mass is only rough, and the interpolation's noise can make it far too light.", "The remaining notes are on the crystal's structure and ground state.", "r²SCAN can choose the wrong magnetic order, or give one to a crystal that really has none."], "caution": "Some of these results are doubtful; see the notes after them.", "structure": {"cell": {"a": 5.318, "b": 9.206, "c": 5.576, "beta": 108.65}, "sites": [["Na", "2a", 0, 0, 0], ["Na", "4g", 0, 0.3283, 0], ["Zn", "4h", 0, 0.1665, 0.5], ["Ru", "2d", 0, 0.5, 0.5], ["O", "4i", 0.2579, 0, 0.704], ["O", "8j", 0.2244, 0.3442, 0.7059]], "relaxed_in": "r²SCAN", "starting_structure": "a calculated one from the Alexandria database"}, "values": {"electron_mass_mₑ": 3.3, "electron_masses_by_direction_mₑ": {"along b": 1.5, "along a": 4.2, "normal to the ab plane": "over 50"}, "electron_density_of_states_mass_mₑ": 9.4, "effective_density_of_conduction_states_at_300_K_per_cm3": 7.2e+20, "distance_to_the_next_conduction_band_of_its_spin_eV": 0.13, "hole_mass_mₑ": 3.6, "hole_masses_by_direction_mₑ": {"along b": 2.1, "at 2° from a": 3.0, "at 2° from the normal to the ab plane": 42}, "hole_density_of_states_mass_mₑ": 8.1, "effective_density_of_valence_states_at_300_K_per_cm3": 5.7e+20, "distance_to_the_next_valence_band_of_its_spin_eV": 0.04}, "ground_state": {"method": "r²SCAN", "program": "dft", "energy_above_hull_meV_per_atom": 18, "magnetic_order": "antiferromagnetic"}, "notes_on_the_results": {"notes": ["Electrons: 1.51 mₑ along b, 4.21 along a and 75 normal to the ab plane, with a harmonic mean of 3.29. Their density-of-states mass, with all bands and valleys, is 9.39 mₑ. At the edge's own wavevector, the next band of its spin lies 0.27 eV higher. Among the states within 0.1 eV of the edge, that vertical distance falls to about 0.13 eV.", "The gap of these bands, 1.26 eV, is well under HSE06's, 2.50, so their edges may be other states than the real ones, or have other shapes.", "The magnetic cell is twice as large as the crystal's primitive cell. That folds the bands, so the next band can be the same one, brought from another wavevector.", "The remaining notes are on the crystal's structure and ground state.", "A non-collinear magnetic order, of which none was calculated, is likely to be lower.", "Without a U, the gap in r²SCAN of a compound with moments on an open d shell can be several times too narrow.", "The ground state leaves out spin–orbit coupling, which is strong on Ru, and can change or remove the moments, and with them the order and any gap."], "on_the_method": {"known_error": "We have no test on magnets or on bands as narrow as its electrons' and holes', whose masses depend strongly on the functional, and whose real carriers often hop as small polarons."}}, "run_times": {"this_property": ["r²SCAN single point with band energies, 6 runs (24 atoms, 168 k-points, spin-polarised): from 17 s (bands at 1 k-point) to 1.7 min (bands at 320 k-points) on 16 vCPUs, summing to 7.3 min.", "BoltzTraP2, band interpolation and Boltzmann transport (24 atoms, 16 bands, 646 irreducible k-points): 12 s on 4 vCPUs (AMD EPYC).", "Together these used 2.0 vCPU-hours."]}}